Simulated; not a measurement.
{"property": "capture of carriers at a defect's level", "host": "wurtzite AlN", "formula": "AlN", "space_group": "P6_3mc", "defect": "Ge on a site of Al next to Ti on a site of Al", "symbol": "Ge_Al–Ti_Al", "level": "(-1/-2)", "series": ["Capture at the levels of Ge_Al–Ti_Al in wurtzite AlN", "Capture at the (-1/-2) level of Ge_Al in wurtzite AlN, alone and with a neighbouring defect", "Capture at the (-1/-2) level of Ti_Al in wurtzite AlN, alone and with a neighbouring defect"], "method": "Every value is calculated by DFT, and not measured, in our plane-wave PAW DFT code. Each is under its method's name: the screened hybrid HSE06; DD-r²SCAN, which is r²SCAN with a share of 1/ε∞ = 0.236 of unscreened exact exchange; the middle-range hybrid HISS; or plain r²SCAN, whose gap is too narrow. The cell has 160 sites, on r²SCAN's lattice, with one mean-value k-point and smooth cutoffs centred on 480 eV (HSE06 and HISS) and 510 eV (DD-r²SCAN and r²SCAN). Each charge's start came from a search of many sites, shapes and spins in r²SCAN and HSE06, on an earlier build. HSE06 relaxed those starts. To find two states that a downhill path joins, one charge's structure is then given the other charge and relaxed. Each method relaxed both states at those spins, and followed each along the line through the minima, with closed shells kept unpolarised. Lower electronic states were searched for at both minima's structures, and not at the other points. The points take a looser SCF tolerance than the default, which moved a test's energy by under 0.2 meV. Where the carrier leaves its orbital on the defect, the difference of the two curves is extended as a straight line. Levels have Kumagai and Oba's correction (Phys. Rev. B 89, 195205), and count from that method's own band edges. The ions beyond the cell are added, as a second vibration that a point charge displaces, to the relaxation energies, Huang–Rhys factors, light, barriers and cross-sections. Cross-sections follow Alkauskas, Yan and Van de Walle (Phys. Rev. B 90, 075202), on each method's anharmonic curves. All take HSE06's electron–phonon coupling with the bands within 26 meV of the edge, uncorrected for the cell's charge, and a point charge's Sommerfeld factor at HSE06's harmonic mean mass. That analysis is by our own code. There is no spin–orbit coupling, dispersion term, vibrational entropy or narrowing of the gap by vibrations.", "lab_check": {"result": "This kind missed most of the marks that were set before it was compared with measurements. Only its levels passed. The figures are HSE06's, mostly for Si, Ge and GaN, and no gate oxide or silicon nitride was checked.", "levels": "Passed in HSE06 and DD-r²SCAN, and missed in the other two. 55 of 57 were found, and missed by 0.13 eV on average (10% of the gap), and by up to 0.67. DD-r²SCAN's missed by 0.13, HISS's by 0.18 and r²SCAN's by 0.28. Differences within a host missed by 0.14 eV, which is 90% of their mean size, though those over 0.2 eV had the right sign in 93% of pairs. The only three in oxides (Ga₂O₃ and ZnO) were all about 0.4 eV too shallow (34 to 71% of their depth). HSE06's gaps of GaN and AlN are 8% too narrow, and the other hybrids' 5 to 16% too wide. Oxides' gaps may be further off.", "relaxation_energies": "Missed. 20 were too large by 0.17 eV on average (53% of the measured mean), as an offset and not a factor, and the other hybrids' were larger still. In GaN about 0.07 eV of that comes from how the measured ones are defined. Changes within a host were good to 28%, and those over 0.1 eV had the right sign in 96% of pairs. Ten phonon energies were 37% too low, largely as they leave out the ions beyond the cell.", "light": "Missed. All 16 energies were too low, by 0.45 eV on average (17%; DD-r²SCAN's missed by 12% and HISS's by 11%) and by up to 1.3 in ZnO, though changes over 0.2 eV within a host all had the right sign. Ten widths in GaN were within 11% on average, but their order was unreliable.", "cross_sections": "Missed badly. 30 of 44 got a value. The 16 that release under three times their relaxation energy were off by a median factor of 10, and by up to 10⁵. The other 14 were off by a median factor of about 6,000, and by up to 10¹⁰ or more, nearly all too low, as were all 7 at attractive centres.", "barriers": "Missed. The cross-sections' own had a value for only 11, which missed by 0.02 eV on average, or as much as their size. Of the 16 classical barriers on the curves, 8 were under 0.1 eV, and the rest were 0.12 to 2.3 eV. So a high barrier or a small cross-section here doesn't show that the real capture is slow."}, "known_error": "A random sample, of 69 levels of 25 defects, was repeated in HSE06 in a cell about twice as large, at one k-point. In gaps over 2 eV the levels moved by 0.3% of the gap on average, the relaxation energies by 1.5% of their mean and the barriers by 5% of theirs. In narrower gaps those were 1.3%, 7% and 27%, the last mostly in a few cases. Cross-sections typically moved under twofold, but at worst by over 10⁵ (in Ge). By the later, fuller set of those repeats, about one in nine distances between the minima, and one in seven Huang–Rhys factors, moved by 10% or more. Searching 26 crossings in all coordinates changed their barriers by about 20% of their mean, and lowered 5 by over 0.1 eV. In a small cell, VASP's HSE06 repeated 172 sums of the two relaxation energies to 0.3% of their mean in the wider gaps, and to 0.5% in the narrower. In one more it ended in another electronic state, and was 55% higher. A barrier that rests on an extended curve is rough. Searching 61 defects again, with three times the random moves, found a lower state at 7 of their 183 stable charges (4%).", "definitions": "Q is the mass-weighted distance along the straight line from the higher charge's minimum (x = 0) to the lower's (x = 1). A charge's relaxation energy is its energy at the other's structure above its own minimum. Its phonon energy is from the cell's curvature along Q about that minimum, and its Huang–Rhys factor counts the phonons in its relaxation. A barrier on the curves is the least classical energy at which the two states meet, with the carrier at its band's edge. Tunnelling or a crossing off the line can make a real activation energy far lower, and a repulsive centre's field adds to it. Marcus's is (released − λ)²/4λ, for the mean relaxation energy λ, where the two are within twofold. A capture is inverted if it releases more than the final charge's relaxation energy. Light's energies are vertical ones, between the level and that band's edge. They're given where they lie in the gap and both charges keep the carrier on the defect, and don't show that it glows. A width is at half height, for a Gaussian. It takes one vibration along the line for all those in the cell, and so is narrower than they would give wherever soft and stiff ones both take part. A cross-section is for direct capture by many phonons alone, into one final structure, and is the coefficient over √(3kT/m), with the density-of-states mass. It leaves out capture through excited or hydrogen-like states, other vibrations, Auger capture and light, so a real one can be far larger. The carrier is taken to be in its band, though many oxides trap holes by themselves. A host's atom between the sites, with an empty site beside it, has sometimes just swung aside by about 1 Å, with its bonds whole. A small v is a vacancy.", "notes_with_values_in_HSE06_unless_they_name_another_method": ["Some of these results are doubtful; see the notes after them."], "band_gap_eV": {"HSE06": 5.59, "DD-r²SCAN": 6.65, "HISS": 6.62, "r²SCAN": 4.91}, "level_above_valence_band_eV": {"HSE06": 5.5, "DD-r²SCAN": 6.15, "HISS": 6.19, "r²SCAN": 4.8}, "distance_between_the_minima_u½Å": {"HSE06": 1.44, "DD-r²SCAN": 1.5, "HISS": 1.38, "r²SCAN": 1.35}, "longest_move_of_an_atom_Å": {"HSE06": 0.15, "DD-r²SCAN": 0.16, "HISS": 0.13, "r²SCAN": 0.11}, "part_of_each_relaxation_energy_from_ions_beyond_the_cell_eV": 0.2, "states": [{"charge": -1, "net_spin_μB": 1, "structure_in_HSE06": "One Ge lies on a 4-fold site of Al, with 3 N at 1.96 to 1.98 Å and 1 Ti at 2.62 Å. One Ti lies 0.30 Å from a 4-fold site of Al, with 4 N at 1.88 to 2.20 Å and 1 Ge at 2.62 Å. Those two atoms are 2.62 Å apart. Of the host's other atoms, these have drawn together: Al–N from 3.08 to 2.00 Å.", "relaxation_energy_eV": {"HSE06": 0.81, "DD-r²SCAN": 0.86, "HISS": 0.83, "r²SCAN": 0.77}, "phonon_energy_meV": {"HSE06": 48, "DD-r²SCAN": 48, "HISS": 52, "r²SCAN": 50}, "Huang_Rhys_factor": {"HSE06": 14.0, "DD-r²SCAN": 15.0, "HISS": 14.0, "r²SCAN": 13.0}}, {"charge": -2, "net_spin_μB": 0, "structure_in_HSE06": "One Ge lies on a 4-fold site of Al, with 3 N at 1.98 to 2.06 Å and 1 Ti at 2.40 Å. One Ti lies 0.43 Å from a 4-fold site of Al, with 4 N at 1.88 to 2.35 Å and 1 Ge at 2.40 Å. Those two atoms are 2.40 Å apart. Of the host's other atoms, these have drawn together: Al–N from 3.08 to 1.97 Å.", "relaxation_energy_eV": {"HSE06": 0.8, "DD-r²SCAN": 0.85, "HISS": 0.76, "r²SCAN": 0.74}, "phonon_energy_meV": {"HSE06": 52, "DD-r²SCAN": 52, "HISS": 53, "r²SCAN": 53}, "Huang_Rhys_factor": {"HSE06": 13.0, "DD-r²SCAN": 14.0, "HISS": 12.0, "r²SCAN": 12.0}}], "electron_capture": {"reaction": "Ge_Al–Ti_Al(-1) + e⁻ → Ge_Al–Ti_Al(-2)", "centre": "repulsive", "energy_released_eV": {"HSE06": 0.09, "DD-r²SCAN": 0.5, "HISS": 0.43, "r²SCAN": 0.11}, "barrier_on_the_curves_eV": {"DD-r²SCAN": 0.04, "HISS": 0.04}, "Marcus's_barrier_eV": {"HSE06": 0.16, "DD-r²SCAN": 0.04, "HISS": 0.04, "r²SCAN": 0.14}, "absorbed_light_that_frees_the_carrier_eV": {"HSE06": 0.9, "DD-r²SCAN": 1.36, "HISS": 1.26, "r²SCAN": 0.87}, "doubts_on_the_cross_section": "With the coupling at Ge_Al–Ti_Al(-1) instead, HSE06 gives 1.4e-18 cm².", "direct_multiphonon_cross_section_at_300_K_cm²": {"HSE06": 2.1e-23, "DD-r²SCAN": 2.5e-21, "HISS": 2.1e-21, "r²SCAN": 4.4e-23}, "its_range_among_the_hybrids_in_decades": 2.1, "in_HSE06": {"coupling_eV_per_u½Å": 0.0007, "coupling_taken_at": "Ge_Al–Ti_Al(-2)", "Sommerfeld_factor_at_300_K": 0.0077, "coefficient_at_300_K_cm³_per_s": 4.5e-16, "cross_section_cm²": {"150 K": "under 1e-24", "450 K": 1.2e-22}, "its_activation_energy_near_300_K_eV": 0.12}}, "hole_capture": {"reaction": "Ge_Al–Ti_Al(-2) + h⁺ → Ge_Al–Ti_Al(-1)", "centre": "attractive", "energy_released_eV": {"HSE06": 5.5, "DD-r²SCAN": 6.15, "HISS": 6.19, "r²SCAN": 4.8}, "barrier_on_the_curves_eV": {"HSE06": "over 2.5", "DD-r²SCAN": "over 2.5", "HISS": "over 2.5", "r²SCAN": "over 2.5"}, "Marcus's_barrier_eV": {"HSE06": "over 2.5", "DD-r²SCAN": "over 2.5", "HISS": "over 2.5", "r²SCAN": "over 2.5"}, "emitted_light_eV": {"HSE06": 4.69, "DD-r²SCAN": 5.29, "HISS": 5.36, "r²SCAN": 4.03}, "its_width_at_0_K_eV": {"HSE06": 0.54, "DD-r²SCAN": 0.55, "HISS": 0.56, "r²SCAN": 0.54}, "doubts_on_the_cross_section": "In HSE06 the capture releases over three times its relaxation energy, where one vibration gives far too little, and other routes usually take over. The coupling along the line is very weak, as it is where symmetry forbids it, so other vibrations, or a band just past the edge, may carry the capture. The coupling is that of one of several orbitals of nearly the same energy, so the carrier's own may differ. An attractive centre often captures much faster through its hydrogen-like states.", "direct_multiphonon_cross_section_at_300_K_cm²": {"HSE06": "under 1e-24", "DD-r²SCAN": "under 1e-24", "HISS": "under 1e-24", "r²SCAN": "under 1e-24"}, "in_HSE06": {"coupling_eV_per_u½Å": 0.0008, "coupling_taken_at": "Ge_Al–Ti_Al(-1)", "Sommerfeld_factor_at_300_K": 32.0}}, "agreement_between_methods": {"the_level_lies": {"in the gap's upper half": "HSE06, DD-r²SCAN, HISS and r²SCAN"}, "the_lower_barrier_on_the_curves_is": {"the electron's": "HSE06, DD-r²SCAN, HISS and r²SCAN"}, "the_electron's_capture_is": {"not inverted": "HSE06, DD-r²SCAN, HISS and r²SCAN"}, "the_hole's_capture_is": {"inverted": "HSE06, DD-r²SCAN, HISS and r²SCAN"}, "range_of_λ_among_the_hybrids_as_percent_of_its_mean": 8}, "atoms_in_HSE06": {"orbital_that_takes_the_carrier": "By Löwdin's projections at x = 0.5 and one k-point, which can make like atoms differ, it has 63% on Ti1 (mostly d) and 10% on Ge1 (mostly p), and 1% on the half of the atoms that is furthest from the defect.", "bonds_and_near_distances_that_change_most_Å_from_-1_to_-2": ["Ge1–Ti1 2.622 → 2.404", "N7–Ti1 2.200 → 2.349", "N3–Ge1 1.979 → 2.063", "N4–Ge1 1.979 → 2.062", "N6–Ti1 2.059 → 2.098", "N5–Ti1 2.055 → 2.092"], "columns": "atom | place at x = 0, in Å from the defect's middle | move to x = 1, in Å | moments at x = 0 and 1, in μB | Bader charges likewise", "nearest_atoms": ["Ge1 | 0.60 0.35 -1.11 | -0.04 -0.03 0.06 | 0.03 0.00 | 1.08 0.76", "Ti1 | -0.60 -0.35 1.11 | 0.04 0.02 -0.14 | 0.79 0.00 | 1.79 1.61", "N1 | 0.98 0.56 1.60 | 0.00 0.00 0.00 | -0.01 0.00 | -2.23 -2.25", "N2 | -0.94 -0.54 -1.95 | -0.04 -0.02 0.00 | 0.01 0.00 | -2.27 -2.30", "N3 | 0.74 2.19 -1.81 | 0.03 0.03 -0.02 | 0.00 0.00 | -2.25 -2.29", "N4 | 2.27 -0.45 -1.81 | 0.04 0.01 -0.02 | 0.00 0.00 | -2.25 -2.29", "N5 | -2.42 0.48 0.66 | -0.04 0.00 0.02 | 0.02 0.00 | -2.35 -2.39", "N6 | -0.80 -2.34 0.66 | -0.02 -0.04 0.02 | 0.02 0.00 | -2.35 -2.39", "N7 | -0.84 -0.49 3.30 | 0.00 0.00 0.01 | 0.02 0.00 | -2.37 -2.39"]}, "curves_in_HSE06": {"columns": "x | Q in u½Å | the cell's energy in eV above its own minimum, of Ge_Al–Ti_Al(-1) | of Ge_Al–Ti_Al(-2). Brackets mark a point that the curve leaves out, as one charge's electrons are changing their state there or before it, and a dash one that wasn't obtained.", "points": ["-2.13 | -3.06 | 2.604 | –", "-1.56 | -2.25 | 1.402 | (3.155)", "-1.02 | -1.47 | 0.599 | 2.154", "-0.49 | -0.70 | 0.137 | 1.246", "0.00 | 0.00 | 0.000 | 0.597", "0.25 | 0.36 | 0.037 | 0.346", "0.50 | 0.72 | 0.148 | 0.158", "0.75 | 1.08 | 0.338 | 0.041", "1.00 | 1.44 | 0.610 | 0.000", "1.47 | 2.11 | 1.357 | 0.156", "1.91 | 2.75 | 2.380 | 0.622", "2.33 | 3.36 | 3.713 | 1.425", "2.75 | 3.96 | 5.432 | 2.630"]}, "host_crystal": {"primitive_cell_Å": ["3.1071 0.0000 0.0000", "-1.5536 2.6908 0.0000", "0.0000 0.0000 4.9789"], "supercell_matrix": [[-4, 0, 0], [1, -2, 2], [2, 5, 0]], "nearest_image_Å": 12.4, "means_over_directions_in_r²SCAN": {"optical_permittivity": 4.24, "static_permittivity": 8.23, "mean_longitudinal_optical_phonon_meV": 113}, "masses_of_one_band_and_valley_in_HSE06": {"electron": {"density_of_states": 0.3, "harmonic_mean": 0.3}, "hole": {"density_of_states": 1.6, "harmonic_mean": 0.64}}}, "notes_on_the_results": {"notes_with_values_in_HSE06_unless_they_name_another_method": ["At the other charge's structure Ge_Al–Ti_Al(-2) has a lower electronic state than the one whose values are given: by 0.17 eV in DD-r²SCAN (net spin 2 μB) and 0.10 eV in HISS (net spin 2 μB)."]}, "run_times": ["HSE06 relaxation and search for lower electronic states in our DFT code, 3 runs (160 atoms): 22 to 36 s each on one H100.", "HSE06 in our DFT code: both charges' relaxations, the points of both curves, and the searches for lower electronic states (160 atoms): 198 s on one H100.", "HSE06 relaxation of the perfect supercell, and band edges in the primitive cell, in our DFT code (160 atoms): 16 s on one H200.", "HSE06 electron–phonon couplings with the band edges in our DFT code (160 atoms): 92 s on one H100.", "DD-r²SCAN in our DFT code: both charges' relaxations, the points of both curves, and the searches for lower electronic states (160 atoms): 253 s on one H100.", "DD-r²SCAN relaxation of the perfect supercell, and band edges in the primitive cell, in our DFT code (160 atoms): 17 s on one H200.", "HISS in our DFT code: both charges' relaxations, the points of both curves, and the searches for lower electronic states (160 atoms): 396 s on one H100.", "HISS relaxation of the perfect supercell, and band edges in the primitive cell, in our DFT code (160 atoms): 34 s on one H200.", "r²SCAN in our DFT code: both charges' relaxations, the points of both curves, and the searches for lower electronic states (160 atoms): 818 s on 32 vCPUs (AMD EPYC 9755).", "r²SCAN relaxation of the perfect supercell, and band edges in the primitive cell, in our DFT code (160 atoms): 12 s on one H200."]}